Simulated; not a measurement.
{"formula": "Ti6SnSb", "space_group": "Amm2", "property": "electric field gradients and quadrupole couplings", "method": {"name": "r²SCAN", "program": "dft", "known_error": "In our tests on 74 crystals, none a known magnet or with a U, 83 quadrupole couplings lay typically 10% from the measured ones, but small ones can be far off, and in four salts with nearly degenerate d orbitals Fe's Mössbauer splittings were mostly 1.6 to 3 times too large."}, "notes": ["The gradients are for atoms at rest. Vzz is the tensor's principal value of largest size. A coupling is the size of eQVzz/h, for the isotope's tabulated quadrupole moment Q (Stone, IAEA, INDC(NDS)-0833, 2021). A site's number counts its element's sites in the structure's order.", "Spin–orbit coupling is left out, which can move the gradients at and beside Sn and Sb. In our tests it moved some heavy elements' by next to nothing, and Bi's in Bi₂Se₃ by over half.", "The gradients are those of the magnetic state, whose order, uneven filling of the orbitals or slight distortion can give a site a gradient or an asymmetry that the structure's symmetry forbids. Where it makes a site's atoms differ, the largest is given. An NQR line leaves out the hyperfine field of that order, which would split it.", "The remaining notes are on the crystal's structure and ground state.", "r²SCAN can give a metal moments that are too large, or that the real one lacks, and can choose the wrong order."], "caution": "Some of these results are doubtful; see the notes after them.", "values": {"sites": {"Ti1": {"Vzz_1e21_V_per_m2": 0.41, "asymmetry": 0.04, "isotope": "49Ti", "quadrupole_coupling_size_MHz": 2.43, "highest_NQR_line_MHz": 0.522}, "Ti2": {"Vzz_1e21_V_per_m2": 2.57, "asymmetry": 0.09, "isotope": "49Ti", "quadrupole_coupling_size_MHz": 15.3, "highest_NQR_line_MHz": 3.28}, "Ti3": {"Vzz_1e21_V_per_m2": 3.19, "asymmetry": 0.7, "isotope": "49Ti", "quadrupole_coupling_size_MHz": 19.1, "highest_NQR_line_MHz": 3.87}, "Ti4": {"Vzz_1e21_V_per_m2": 4.55, "asymmetry": 0.44, "isotope": "49Ti", "quadrupole_coupling_size_MHz": 27.2, "highest_NQR_line_MHz": 5.7}, "Sn": {"Vzz_1e21_V_per_m2": 2.87, "asymmetry": 0.67}, "Sb": {"Vzz_1e21_V_per_m2": 3.67, "asymmetry": 0.55, "Vzz_axis": "along b (towards a neighbouring Ti)", "isotope": "121Sb", "quadrupole_coupling_size_MHz": 48.2, "highest_NQR_line_MHz": 13.7}}}, "structure": {"cell": {"a": 4.729, "b": 6.215, "c": 9.719}, "sites": [["Ti", "2a", 0, 0, 0], ["Ti", "2b", 0.5, 0, 0.2589], ["Ti", "4d", 0, 0.232, 0.7229], ["Ti", "4e", 0.5, 0.2341, 0.5369], ["Sn", "2a", 0, 0, 0.4591], ["Sb", "2b", 0.5, 0, 0.7993]], "relaxed_in": "r²SCAN", "starting_structure": "a calculated one from the Alexandria database"}, "ground_state": {"method": "r²SCAN", "program": "dft", "energy_above_hull_meV_per_atom": 10, "magnetic_order": "antiferromagnetic"}, "notes_on_the_results": {"notes": ["By Löwdin's projections, Sb's p orbital along the axis of Vzz holds 1.29 electrons, and the two across it 1.31 each on average. These counts move charge from anions to cations, so they compare only between sites with like neighbours, and to about 0.03 electron. In our tests an imbalance of under 0.2 electron followed the gradient poorly.", "At Ti1, Ti2, Ti3, Ti4 and Sn, a coarser mesh of k-points may change the gradient by up to a quarter, or by 0.04 × 10²¹ V/m² where it is small.", "The remaining notes are on the crystal's structure and ground state.", "Another structure of this formula, one from OQMD in space group Pm-3, lies 6 meV per atom below the crystal."]}, "run_times": {"this_property": ["r²SCAN single point with electric field gradients, 2 runs (16 atoms, spin-polarised): 96 s (320 k-points) and 2.6 min (700 k-points) on 16 vCPUs (AMD EPYC).", "r²SCAN single point (16 atoms, 320 k-points, spin-polarised): 2.2 min on 16 vCPUs (AMD EPYC).", "Together these used 1.7 vCPU-hours."]}}